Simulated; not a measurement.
{"material": "amorphous In₄₅Al₂₈Ga₂₇ oxide", "family": "amorphous oxide semiconductors", "design": {"base": "In", "second": "Ga", "second_percent": 27, "third": "Al", "third_percent": 28, "fourth": null, "fourth_percent": 0}, "nominal_atomic_percent": {"Al": 11.2, "Ga": 10.8, "In": 18.0, "O": 60.0}, "method": "One cell of this glass, which learned potentials quenched from the melt and DFT then relaxed. One cell's values scatter about the glass's. Springs kept the hot anions from pairing. So fast a quench leaves more disorder than a real glass has, and the composition may really crystallise or unmix. VASP then calculated the cells in r²SCAN+rVV10 at one k-point, without spin. A cell counts as relaxed if no force is over 0.15 eV/Å. A learned potential proposes how the ions follow a strain or a field, and directions in which it slides are pinned. That can leave one cell's modulus a fifth too high. The moduli are Voigt's averages, an upper bound. Neighbours are counted within 1.32 times the cation's usual distance to its three nearest anions, and their means are over the cations. The mean bond length averages each kind of bond's median. The formation energy is from the elements' crystals and molecules, whose runs had their own cutoff and k-meshes, with no correction. The electrons' responses are plain r²SCAN's. The spectrum is of independent electrons on a finer mesh, with the empty bands raised by HSE06's shift. Tauc's line is fitted where α is 30,000 to 200,000 per cm, and no gap is given where it ends well below the cells' lowest transitions. The index is at 633 nm, from ε∞ in a finite field, with that spectrum's dispersion.", "check_against_measurements": {"summary": "Against measurements on dense films and bulk glasses of oxides and oxynitrides, this method's mean error, and its root-mean-square error in a change, were: density 1% low and 5% (45 cases); Young's modulus 18% low and 21% (29 cases); index 1% high and 3% (34 cases); dielectric constant κ 3% low and 37% (76 cases); Tauc gap 13% low and 23% (31 cases, and 1 with no value). Over amorphous materials of all sorts, they were 1% high and 2% for 50 bond lengths, and 1% high and 13% for 53 coordination numbers. No formation energy or thermal conductivity was compared.", "properties": {"density": {"bar": "met", "least_change_taken_as_resolved": "12%"}, "Young's modulus": {"bar": "missed, with an error in a change of 21% (23% among films), against a bar of 11% and 64% for predicting no change", "least_change_taken_as_resolved": "26%"}, "refractive index": {"bar": "missed, with an error in a change of 4.1% among films, against a bar of 3.5% and 19% for predicting no change", "least_change_taken_as_resolved": "7%"}, "dielectric constant κ": {"bar": "missed, with an error in a change of 37% (45% among films), against a bar of 15% and 90% for predicting no change", "least_change_taken_as_resolved": "57%"}, "mean bond length": {"bar": "missed, with an error in a change of 2.7% among films, against a bar of 2% and 22% for predicting no change", "least_change_taken_as_resolved": "4%"}, "mean coordination number": {"bar": "missed, with an error in a change of 13% (15% among films), against a bar of 10% and 69% for predicting no change", "least_change_taken_as_resolved": "17%"}}}, "atoms_in_the_cell": {"Al": 11, "Ga": 11, "In": 18, "O": 60}, "density_g_per_cm3": 5.458, "youngs_modulus_gpa": 127.821, "mean_coordination": 4.875, "mean_bond_length_angstrom": 1.991, "formation_energy_ev_per_atom": -2.225, "bulk_modulus_gpa": 115.396, "shear_modulus_gpa": 48.587, "failures": [], "structure_from_the_learned_potential": {"cubic_cell_side_angstrom": 10.771, "positions_angstrom": {"Al": [[6.688, 2.503, 9.649], [6.737, 8.978, 7.437], [1.603, 7.645, 6.952], [0.31, 4.865, 0.124], [10.582, 0.771, 3.34], [4.993, 0.882, 7.734], [0.229, 1.841, 6.342], [1.74, 7.425, 3.725], [9.068, 7.683, 0.537], [10.131, 8.653, 3.125], [0.462, 5.235, 8.001]], "Ga": [[9.194, 6.099, 3.577], [3.765, 5.744, 3.108], [4.578, 0.328, 10.64], [9.852, 2.4, 9.299], [7.729, 2.208, 4.224], [0.906, 4.823, 5.03], [5.007, 4.23, 7.673], [7.812, 1.295, 6.991], [6.254, 7.055, 4.751], [9.907, 9.947, 6.098], [7.435, 9.871, 4.025]], "In": [[2.987, 2.159, 5.554], [6.735, 5.883, 9.53], [3.554, 4.966, 10.603], [2.505, 2.643, 1.786], [2.079, 2.733, 8.72], [1.189, 7.789, 10.591], [1.807, 10.346, 8.455], [6.059, 8.209, 1.524], [9.549, 3.238, 1.664], [3.912, 9.345, 5.539], [4.228, 7.9, 9.341], [8.384, 4.853, 6.293], [3.017, 9.529, 1.947], [0.205, 0.037, 0.505], [5.045, 1.148, 3.092], [9.575, 7.756, 8.419], [7.878, 0.096, 0.859], [6.324, 4.578, 1.938]], "O": [[9.319, 2.014, 3.328], [2.083, 5.603, 3.848], [0.621, 1.235, 9.536], [3.75, 0.832, 1.401], [7.667, 8.904, 0.47], [8.945, 7.578, 2.317], [0.072, 3.254, 7.745], [4.579, 5.573, 8.936], [1.756, 1.231, 7.144], [9.792, 10.269, 2.284], [8.507, 6.762, 9.922], [1.407, 4.73, 9.492], [6.393, 8.419, 3.53], [6.162, 7.997, 8.765], [8.389, 4.823, 2.361], [1.357, 5.81, 6.564], [0.84, 7.08, 8.585], [9.291, 1.464, 0.354], [10.128, 8.918, 10.394], [3.048, 6.975, 10.752], [3.004, 8.619, 7.77], [5.552, 2.486, 8.261], [5.41, 5.657, 3.902], [8.126, 2.175, 8.68], [3.19, 2.912, 10.46], [9.711, 3.91, 10.381], [3.407, 3.54, 7.115], [10.741, 7.212, 4.069], [6.583, 3.956, 10.581], [6.266, 1.066, 10.588], [7.262, 0.59, 5.121], [0.829, 3.923, 1.519], [5.734, 8.359, 6.053], [9.605, 0.829, 6.977], [6.624, 5.07, 7.474], [7.918, 6.409, 4.97], [6.751, 0.013, 2.554], [9.579, 5.737, 7.676], [6.512, 10.758, 7.667], [6.451, 2.748, 3.034], [3.395, 7.535, 2.826], [3.553, 2.492, 3.648], [4.262, 0.588, 6.182], [0.249, 0.458, 4.999], [5.882, 6.331, 0.768], [2.281, 8.087, 5.323], [3.976, 10.206, 3.682], [1.143, 8.747, 2.538], [8.471, 8.941, 7.172], [9.123, 9.311, 4.527], [7.823, 2.888, 5.928], [9.888, 4.723, 4.694], [3.847, 0.357, 8.96], [4.62, 9.265, 0.385], [10.652, 6.466, 0.641], [1.952, 9.763, 10.587], [1.088, 2.989, 5.238], [4.019, 4.455, 1.802], [1.055, 1.132, 2.143], [0.432, 9.118, 7.16]]}}, "structure_relaxed_by_dft": {"cubic_cell_side_angstrom": 10.757, "positions_angstrom": {"Al": [[6.677, 2.502, 9.632], [6.728, 8.967, 7.438], [1.611, 7.631, 6.944], [0.309, 4.866, 0.13], [10.578, 0.768, 3.334], [4.982, 0.884, 7.721], [0.233, 1.832, 6.329], [1.735, 7.419, 3.721], [9.049, 7.674, 0.537], [10.114, 8.644, 3.122], [0.474, 5.23, 7.993]], "Ga": [[9.176, 6.092, 3.574], [3.76, 5.736, 3.098], [4.57, 0.333, 10.626], [9.84, 2.405, 9.277], [7.726, 2.208, 4.219], [0.906, 4.809, 5.02], [5.001, 4.235, 7.651], [7.792, 1.294, 6.98], [6.238, 7.027, 4.771], [9.889, 9.927, 6.091], [7.413, 9.846, 4.021]], "In": [[2.985, 2.153, 5.54], [6.728, 5.881, 9.513], [3.549, 4.951, 10.578], [2.511, 2.641, 1.784], [2.086, 2.723, 8.703], [1.196, 7.783, 10.589], [1.808, 10.327, 8.441], [6.045, 8.2, 1.534], [9.521, 3.236, 1.66], [3.911, 9.333, 5.533], [4.227, 7.887, 9.344], [8.385, 4.843, 6.293], [3.008, 9.531, 1.95], [0.204, 0.045, 0.497], [5.042, 1.145, 3.101], [9.569, 7.748, 8.411], [7.866, 0.091, 0.852], [6.306, 4.569, 1.926]], "O": [[9.321, 2.012, 3.326], [2.07, 5.599, 3.824], [0.622, 1.237, 9.518], [3.748, 0.838, 1.41], [7.648, 8.888, 0.459], [8.92, 7.574, 2.314], [0.076, 3.258, 7.722], [4.566, 5.577, 8.915], [1.758, 1.22, 7.131], [9.776, 10.258, 2.278], [8.505, 6.743, 9.91], [1.41, 4.718, 9.486], [6.362, 8.391, 3.544], [6.164, 7.984, 8.768], [8.367, 4.825, 2.348], [1.375, 5.801, 6.556], [0.853, 7.07, 8.584], [9.274, 1.47, 0.353], [10.115, 8.914, 10.382], [3.045, 6.955, 10.751], [3.011, 8.606, 7.76], [5.546, 2.484, 8.24], [5.401, 5.625, 3.909], [8.111, 2.182, 8.663], [3.197, 2.893, 10.439], [9.695, 3.919, 10.361], [3.397, 3.543, 7.092], [10.724, 7.206, 4.076], [6.56, 3.952, 10.564], [6.263, 1.065, 10.567], [7.245, 0.587, 5.115], [0.828, 3.908, 1.514], [5.718, 8.343, 6.068], [9.596, 0.835, 6.971], [6.623, 5.078, 7.456], [7.915, 6.402, 4.977], [6.722, 10.742, 2.537], [9.58, 5.741, 7.66], [6.497, 10.74, 7.669], [6.456, 2.733, 3.006], [3.398, 7.54, 2.827], [3.561, 2.507, 3.644], [4.27, 0.595, 6.163], [0.258, 0.441, 4.989], [5.874, 6.325, 0.764], [2.279, 8.079, 5.316], [3.947, 10.209, 3.688], [1.133, 8.732, 2.527], [8.459, 8.936, 7.164], [9.106, 9.294, 4.518], [7.798, 2.892, 5.924], [9.869, 4.701, 4.681], [3.833, 0.361, 8.941], [4.609, 9.252, 0.383], [10.639, 6.464, 0.654], [1.957, 9.757, 10.577], [1.085, 2.972, 5.22], [4.013, 4.441, 1.789], [1.066, 1.124, 2.139], [0.431, 9.094, 7.154]]}}, "run_times": ["melt and quench on the learned potential PET-MAD-S 1.6 (with VASP's single points, to correct its pressure), 6 runs (100 atoms): 3,526 to 5,759 s each on 16 vCPUs (AMD EPYC).", "r²SCAN+rVV10 relaxation in VASP, 6 runs (100 atoms): 935 to 8,832 s each on 16 vCPUs (AMD EPYC, Intel Xeon).", "r²SCAN response to a field in VASP, 4 runs (100 atoms): 2,094 to 2,925 s each on 16 vCPUs (AMD EPYC).", "r²SCAN+rVV10 force constants in VASP, 4 runs (100 atoms): 2,386 to 3,925 s each on 16 vCPUs (AMD EPYC).", "r²SCAN+rVV10 elastic constants in VASP, 6 runs (100 atoms): 2,307 to 12,705 s each on 16 vCPUs (AMD EPYC, Intel Xeon).", "HSE06 levels in VASP, 4 runs (100 atoms): 287 to 360 s each on 16 vCPUs (AMD EPYC).", "r²SCAN optical spectrum in VASP, 4 runs (100 atoms): 1,172 to 2,457 s each on 16 vCPUs (AMD EPYC, Intel Xeon)."]}